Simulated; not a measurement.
{"title": "PH₂C(CH₃)₃(g) → PHC(CH₃)₃* + H*, at two bonded surface atoms (bare Ga and bare P) on GaP(110)", "sort": "dissociative adsorption", "process": "epitaxy on GaP from the vapour, or its doping, pretreatment or contamination", "equation": "PH₂C(CH₃)₃(g) → PHC(CH₃)₃* + H*", "surface": "GaP(110): unreconstructed, and the face of cleavage rather than the usual one of growth. It is clean. The site is two bonded surface atoms (Ga and P), which are bare. In the equation, * marks a group on the surface.", "molecules": ["tert-butylphosphine"], "series": [{"series": "dissociative adsorption, as the reaction changes (crystal: GaP; face: (110); cover of the other sites: none; at two bonded surface atoms (bare Ga and bare P))", "what_changes": "the reaction", "here": "PH₂C(CH₃)₃(g) → PHC(CH₃)₃* + H*"}, {"series": "dissociative adsorption, as the crystal changes (reaction: PH₂C(CH₃)₃(g) → PHC(CH₃)₃* + H*; face: (110); cover of the other sites: none; site: two bonded surface atoms)", "what_changes": "the crystal", "here": "GaP, at two bonded surface atoms (bare Ga and bare P)"}, {"series": "dissociative adsorption, as the face changes (reaction: PH₂C(CH₃)₃(g) → PHC(CH₃)₃* + H*; crystal: GaP; cover of the other sites: none)", "what_changes": "the face", "here": "(110), at two bonded surface atoms (bare Ga and bare P)"}], "method": {"slab": "The slab has 5 atomic layers, and was built at the bulk's r²SCAN+rVV10 lattice constants. Its lowest layer is held, as is the underside's ending of H. The top's reconstruction and cover were chosen, and weren't tested against others. For this record DFT relaxed all but the 24 held atoms of the slab's 72 (Ga₃₀P₃₀H₁₂), in a periodic cell of 11.53 by 10.87 Å at 90° (1.25 nm²) that is 27.5 Å high. Any DFT that went into making the slab beforehand, as for its lattice constants, was done in our DFT code, another plane-wave PAW code.", "dft": "Plane-wave PAW DFT in VASP 6.6.1, with a cutoff of 500 eV, a 2×2 mesh of k-points shifted from Γ by 0.5 and 0.5 of a step, Gaussian smearing of 0.02 eV and a dipole correction. Each gas is one molecule in a box, at the same cutoff. The PAW datasets are VASP's C_GW_new, Ga_d, H_GW and P_h, whose projectors are applied in real space on slabs. Structures were converged on r²SCAN+rVV10's own forces, to 0.03 eV/Å unless a doubt says otherwise, by our optimiser, in which a learned potential only chooses the next point. Each energy is then a single point from a fresh start, with its total moment held at a whole number. Where a closed shell on a slab had orbitals that polarise easily, or a narrow gap, a start with opposed moments was tried too, and a triplet if that won, if the gap was narrow or, in r²SCAN+rVV10, if one atom had filled and empty levels close together. A molecule with a small gap was tried at other total moments. Other methods began from r²SCAN+rVV10's moments, and on a slab kept an open shell's total. The lowest state is given, and that search can miss a lower one. The values in HSE06-D3(BJ), rev-vdW-DF2 and RPBE are such single points on r²SCAN+rVV10's structures, and not those methods' own minima or saddles. RPBE has no dispersion term, so can put a state that dispersion binds, as it does a large adsorbed molecule, far too high. Short launches in RPBE start each run, seed its spins, and print the charges of r²SCAN+rVV10's orbitals, which they then hold still. Their energies and forces, of which VASP can warn, aren't used.", "search": "Paths were searched with the potential PET-MAD (PET-MAD-S 1.6, learned from r²SCAN without spin), with D3(BJ) added. From 2 choices of reacting atoms it relaxed 112 poses with the bonds half made, tried to climb from 16 of them to saddles, and drove the bonds from 10 other starts, and found 23 paths, repeats included. The choices were of these sorts: PHC(CH₃)₃ goes to the Ga atom and H to the P atom; PHC(CH₃)₃ goes to the P atom and H to the Ga atom. 2 of the lowest paths were then tried in DFT. The record gives one that runs downhill from the gas if there is one, and otherwise the lowest, preferring those without side reactions. Each saddle has a negative curvature in DFT, and was followed down on both sides. A lower path, or another reaction altogether, may exist. Any barrier between the gas and the path's start wasn't searched for in DFT.", "zero_point_terms": "They are harmonic, from the vibrations of 10 atoms at and around the reacting bonds, with all the others held. Each is for r²SCAN+rVV10's own states, and needn't suit a method whose value is between others. None is given for a value whose free molecule isn't wholly among those atoms. DFT's are from central differences of 0.03 Å, which soften the turning of an X–H, so that a free H₂'s or HF's reads up to about 200i cm⁻¹. "}, "known_errors": ["This sort of step missed our check against measurements. Against 3 measured activation energies of hydrides' and HCl's sticking on Si(001) and Ge(001), with zero-point terms added and the lowest of our mechanisms for each, r²SCAN+rVV10 was off by 0.33 eV on average (98% of their mean size), and too low in each. On the same structures the error was 0.26 eV (77%) in HSE06-D3(BJ), 0.21 eV (62%) in rev-vdW-DF2, 0.19 eV (57%) in RPBE. An apparent activation energy of sticking is only a rough measure of the saddle's energy from the gas. These checks, and any counts of repeated searches, are from calculations in our DFT code, another code. On our DFT code's structures for 81 cases, VASP's barriers and energies differed from that code's by a mean 0.016 eV in r²SCAN+rVV10 (1.4% of their mean size), by 0.009 eV or less in HSE06-D3(BJ) and RPBE (under 1%), and by 0.031 eV in rev-vdW-DF2 (3%). In the 38 quickest of 64 cases that were repeated whole, r²SCAN+rVV10's values differed by a median 0.013 eV (1%). But three of those searches ended with another path or site, and had values up to fourfold, or 1.5 eV, apart.", "In 94 random steps of this kind, a second search with two to four times the tries found a path more than 0.1 eV lower, or one with no barrier, in 6, where barriers averaged 1.0 eV. Six slower ones hadn't ended, and neither search can find a mechanism that wasn't among its routes.", "In our DFT code, a finer k-mesh moved barriers and reaction energies by under 0.01 eV on average (under 1%), and by 0.17 eV at most.", "Energies are electronic ones, extrapolated to no smearing, with no zero-point, thermal or entropy terms and no spin–orbit coupling. They hold for this slab and coverage, and the slab's size wasn't varied for this case."], "reacting_bonds": {"site_and_mechanism": "PHC(CH₃)₃ goes to the Ga atom and H to the P atom", "bonds_to_form": ["P73–Ga5", "H87–P2"], "bonds_to_break": ["P73–H87"]}, "outcome": "One saddle was found on the path.", "values": [{"quantity": "barrier", "definition": "The energy of the saddle less that of the adsorbed complex. The path itself starts 0.15 eV above the latter, and no barrier between those two was calculated.", "eV": {"r²SCAN+rVV10": 1.33, "HSE06-D3(BJ)": 1.4, "rev-vdW-DF2": 1.25, "RPBE": 1.22}, "agreement": "The slab's 3 methods with dispersion span 0.15 eV, or 11% of r²SCAN+rVV10's value.", "zero_point_term_to_add_eV": {"r²SCAN+rVV10": -0.12}}, {"quantity": "saddle's energy from the gas", "definition": "The energy of the saddle less that of the reactants apart. It's negative where the saddle lies below the gas's level.", "eV": {"r²SCAN+rVV10": 0.03, "HSE06-D3(BJ)": -0.08, "rev-vdW-DF2": 0.11, "RPBE": 0.92}, "agreement": "The slab's 3 methods with dispersion disagree on the sign, and span 0.19 eV."}, {"quantity": "reverse barrier", "definition": "The energy of the saddle less that of the path's end.", "eV": {"r²SCAN+rVV10": 0.96, "HSE06-D3(BJ)": 1.04, "rev-vdW-DF2": 0.95, "RPBE": 0.92}, "agreement": "The slab's 3 methods with dispersion span 0.09 eV, or 9% of r²SCAN+rVV10's value.", "zero_point_term_to_add_eV": {"r²SCAN+rVV10": -0.08}}, {"quantity": "adsorption energy", "definition": "The energy of the adsorbed complex less that of the reactants apart. It's negative where the gas binds, before it reacts. Only places near the reacting sites were searched.", "eV": {"r²SCAN+rVV10": -1.3, "HSE06-D3(BJ)": -1.48, "rev-vdW-DF2": -1.14, "RPBE": -0.3}, "agreement": "The slab's 3 methods with dispersion agree on the sign, and span 0.34 eV, or 26% of r²SCAN+rVV10's value. RPBE, without dispersion, has the same sign as r²SCAN+rVV10."}, {"quantity": "reaction energy", "definition": "The energy of the path's end less that of the reactants apart. It's negative where the step releases energy. The product is the minimum in which this path ends, and may not be the lowest.", "eV": {"r²SCAN+rVV10": -0.92, "HSE06-D3(BJ)": -1.11, "rev-vdW-DF2": -0.84, "RPBE": 0.0}, "agreement": "The slab's 3 methods with dispersion agree on the sign, and span 0.27 eV, or 29% of r²SCAN+rVV10's value."}, {"quantity": "reaction energy to the lowest product found", "definition": "The same equation's energy, to the lowest product of a separate search over sites and conformers, which a learned potential proposed and DFT relaxed. No path to that product was calculated. This case's series take this value. Its route or site, before it relaxed: PHC(CH₃)₃ goes to the P atom and H to the Ga atom. In it P2 is bonded to P73, Ga4, Ga14 and Ga5; Ga5 is bonded to H87, P3, P17 and P2; P73 is bonded to H88, C74 and P2; H87 is bonded to Ga5.", "eV": {"r²SCAN+rVV10": -1.07, "HSE06-D3(BJ)": -1.25, "rev-vdW-DF2": -0.99, "RPBE": -0.01}, "agreement": "The slab's 3 methods with dispersion agree on the sign, and span 0.26 eV, or 24% of r²SCAN+rVV10's value."}], "rate_constants": {"about": "log₁₀ of rates in s⁻¹ over one saddle at one site, by harmonic transition-state theory. Each takes its method's energies, and r²SCAN+rVV10's quantum vibrations of the atoms that the zero-point terms cover, with those under 50 cm⁻¹ raised to that. The spread is that of the methods with dispersion. It isn't the whole error, since tunnelling, other paths, anharmonic motion and the other atoms' entropy are left out. None is given where a barrier is too low for the theory, or from a molecule that the method binds by under 3kT. They haven't been checked against measurements, and aren't rates of growth or etching.", "tables": [{"of": "From the adsorbed complex over the saddle. The molecule can desorb instead, so this doesn't rank gases by how readily they react.", "rates": [{"celsius": 400, "log10_per_second": {"r²SCAN+rVV10": 3.8, "HSE06-D3(BJ)": 3.2, "rev-vdW-DF2": 4.3, "RPBE": 4.5}, "spread_in_decades": 1.1}, {"celsius": 550, "log10_per_second": {"r²SCAN+rVV10": 5.5, "HSE06-D3(BJ)": 5.0, "rev-vdW-DF2": 5.9, "RPBE": 6.1}, "spread_in_decades": 0.9}, {"celsius": 700, "log10_per_second": {"r²SCAN+rVV10": 6.7, "HSE06-D3(BJ)": 6.3, "rev-vdW-DF2": 7.0, "RPBE": 7.2}, "spread_in_decades": 0.7}]}, {"of": "Backwards from the path's end over the saddle.", "rates": [{"celsius": 400, "log10_per_second": {"r²SCAN+rVV10": 6.2, "HSE06-D3(BJ)": 5.6, "rev-vdW-DF2": 6.3, "RPBE": 6.5}, "spread_in_decades": 0.7}, {"celsius": 550, "log10_per_second": {"r²SCAN+rVV10": 7.5, "HSE06-D3(BJ)": 7.0, "rev-vdW-DF2": 7.5, "RPBE": 7.7}, "spread_in_decades": 0.5}, {"celsius": 700, "log10_per_second": {"r²SCAN+rVV10": 8.3, "HSE06-D3(BJ)": 7.9, "rev-vdW-DF2": 8.3, "RPBE": 8.5}, "spread_in_decades": 0.4}]}]}, "notes": ["HSE06-D3(BJ)'s exact exchange is on VASP's coarser grid (PRECFOCK = Fast). "], "states": {"about": "All of these are r²SCAN+rVV10's, unless a key names another method. An atom's number is its place in the cell, and a bonded neighbour is any atom within about 1.3 times the sum of the covalent radii, which at a saddle can be a mere contact. Energies count from the surface before the step, with any arriving gas far away. An imaginary wavenumber is from DFT's curvature along a direction that the optimiser's model gave, so its size is roughly a lower limit. Stiff vibrations are the harmonic ones above 1300 cm⁻¹, of the atoms around the reacting bonds alone. A slab's gap and edges are those of the whole thin slab at its k-points, surface states and underside included, so they aren't the material's own. Those points omit Γ, so they can overstate even the slab's gap, and serve only to compare states. Where a molecule has no bound empty level, its LUMO is a state of its box. The dipole is the whole cell's, and is positive where its positive end is on top. Bader's charges are from VASP's smooth valence density, in basins that critic2 found, and in tests lay up to 0.23 e from those of our DFT code (about 6% of Si's, and 10% of H's). ", "in_order": [{"state": "the surface before the step", "is": "a minimum", "bonded_neighbours_Å": {"P2": "Ga5 2.31, Ga4 2.31, Ga14 2.37", "Ga5": "P2 2.31, P3 2.31, P17 2.32"}, "bader_charges_e": {"P2": -0.76, "Ga5": 0.8}, "gap_eV": {"r²SCAN+rVV10": 1.87, "HSE06-D3(BJ)": 2.34}, "band_edges_from_the_vacuum_eV": {"r²SCAN+rVV10": {"highest_filled": -5.79, "lowest_empty": -3.92}, "HSE06-D3(BJ)": {"highest_filled": -6.03, "lowest_empty": -3.69}}, "dipole_e_Å": -0.24}, {"state": "the arriving gas", "is": "a molecule of PC₄H₁₁", "lengths_Å": {"P73–H87": 1.42}, "stiff_vibrations_per_cm": [2362, 2371], "bonded_neighbours_Å": {"P73": "H87 1.42, H88 1.42, C74 1.88", "H87": "P73 1.42"}, "bader_charges_e": {"P73": 1.29, "H87": -0.46}, "homo_lumo_gap_eV": {"r²SCAN+rVV10": 5.78, "HSE06-D3(BJ)": 6.06}}, {"state": "the adsorbed complex", "is": "a minimum off the path, the lowest that was found with the gas whole, which may lie at another site", "energy_eV": -1.3, "lengths_Å": {"P73–H87": 1.41, "P73–Ga5": 2.46, "H88–P9": 2.78}, "stiff_vibrations_per_cm": [2429, 2453], "bonded_neighbours_Å": {"Ga5": "P17 2.35, P3 2.35, P2 2.36, P73 2.46", "P9": "Ga12 2.31, Ga11 2.32, Ga21 2.38", "P73": "H88 1.41, H87 1.41, C74 1.85, Ga5 2.46", "H87": "P73 1.41", "H88": "P73 1.41"}, "bader_charges_e": {"Ga5": 0.83, "P9": -0.81, "P73": 1.32, "H87": -0.44, "H88": -0.42, "sum over the atoms from the gas": 0.21}, "gap_eV": {"r²SCAN+rVV10": 1.89, "HSE06-D3(BJ)": 2.36}, "dipole_e_Å": 0.49}, {"state": "the path's start", "is": "a minimum", "energy_eV": -1.15, "lengths_Å": {"P73–Ga5": 2.49, "H87–P2": 3.09, "P73–H87": 1.41}}, {"state": "the saddle", "is": "a saddle", "energy_eV": 0.03, "lengths_Å": {"P73–Ga5": 2.37, "H87–P2": 1.65, "P73–H87": 1.83}, "angles_deg": {"H87–P73–Ga5": 76, "P73–H87–P2": 119}, "imaginary_wavenumber_per_cm": 799, "stiff_vibrations_per_cm": [2387], "bonded_neighbours_Å": {"P2": "H87 1.65, Ga4 2.31, Ga14 2.36, Ga5 2.40", "Ga5": "P17 2.33, P3 2.35, P73 2.37, P2 2.40", "P73": "H88 1.42, H87 1.83, C74 1.88, Ga5 2.37", "H87": "P2 1.65, P73 1.83"}, "bader_charges_e": {"P2": -0.7, "Ga5": 0.83, "P73": 0.64, "H87": 0.02, "sum over the atoms from the gas": -0.08}, "gap_eV": {"r²SCAN+rVV10": 1.91, "HSE06-D3(BJ)": 2.38}, "dipole_e_Å": 0.17}, {"state": "the path's end", "is": "a minimum", "energy_eV": -0.92, "lengths_Å": {"P73–Ga5": 2.35, "H87–P2": 1.42, "P73–H87": 3.92}, "stiff_vibrations_per_cm": [2366, 2386], "bonded_neighbours_Å": {"P2": "H87 1.42, Ga4 2.33, Ga14 2.36, Ga5 2.46", "Ga5": "P73 2.35, P3 2.36, P17 2.40, P2 2.46", "P73": "H88 1.42, C74 1.89, Ga5 2.35", "H87": "P2 1.42"}, "bader_charges_e": {"P2": -0.14, "Ga5": 0.82, "P73": 0.58, "H87": -0.42, "sum over the atoms from the gas": -0.65}, "gap_eV": {"r²SCAN+rVV10": 1.8, "HSE06-D3(BJ)": 2.31}, "dipole_e_Å": -0.06}]}, "structures": {"about": "Positions in Å of the reacting groups and the atoms that hold them, with the vacuum along +z. The slab is periodic in its plane, so two bonded atoms may be printed a cell apart. The minima and saddles are r²SCAN+rVV10's.", "the path's start": "P2 3.84 1.11 15.14; P3 7.68 1.13 15.18; Ga4 1.92 2.25 14.57; Ga5 5.77 2.45 14.83; Ga14 3.84 -0.04 13.10; P17 5.77 4.00 13.08; P73 5.40 3.32 17.13; C74 6.41 4.21 18.43; C75 6.05 3.63 19.80; H76 6.62 4.16 20.56; H77 4.99 3.75 20.02; H78 6.30 2.57 19.87; C79 7.89 3.96 18.11; H80 8.51 4.44 18.88; H81 8.13 2.89 18.10; H82 8.16 4.40 17.15; C83 6.08 5.70 18.39; H84 6.72 6.21 19.12; H85 6.29 6.14 17.41; H86 5.04 5.89 18.65; H87 5.22 2.07 17.74; H88 4.10 3.84 17.31", "the saddle": "P2 3.85 1.26 14.95; P3 7.67 1.14 15.16; Ga4 1.85 2.32 14.53; Ga5 5.85 2.60 14.90; Ga14 3.85 -0.14 13.06; P17 5.78 4.03 13.06; P73 5.07 2.95 17.11; C74 6.01 3.80 18.51; C75 5.54 3.20 19.83; H76 6.07 3.69 20.66; H77 4.47 3.35 19.98; H78 5.75 2.13 19.88; C79 7.50 3.53 18.30; H80 8.07 3.96 19.14; H81 7.72 2.46 18.25; H82 7.86 4.01 17.38; C83 5.72 5.30 18.47; H84 6.27 5.79 19.29; H85 6.05 5.75 17.53; H86 4.66 5.51 18.61; H87 4.19 1.44 16.56; H88 3.95 3.80 16.93", "the path's end": "P2 3.90 1.35 14.85; P3 7.70 1.10 15.17; Ga4 1.80 2.34 14.56; Ga5 5.95 2.68 15.15; Ga14 3.85 -0.10 12.99; P17 5.78 3.96 13.14; P73 5.36 3.81 17.13; C74 6.62 3.30 18.45; C75 6.43 1.82 18.77; H76 7.06 1.54 19.63; H77 5.39 1.60 19.03; H78 6.72 1.18 17.93; C79 8.07 3.59 18.06; H80 8.74 3.33 18.88; H81 8.37 2.99 17.19; H82 8.21 4.64 17.81; C83 6.27 4.14 19.69; H84 6.95 3.88 20.51; H85 6.36 5.21 19.49; H86 5.24 3.94 20.02; H87 3.70 0.46 15.94; H88 5.97 5.05 16.79"}, "run_times": ["relaxations with the learned potential PET-MAD and D3(BJ) (72 atoms): 32 s on 8 vCPUs (AMD EPYC).", "search for the step's paths with the learned potential PET-MAD and D3(BJ) (88 atoms): 1,373 s on 16 vCPUs (Intel Xeon).", "r²SCAN+rVV10 relaxation in VASP, with the learned potential PET-MAD choosing the steps, 6 runs (72 to 88 atoms): 696 to 1,136 s each on 32 vCPUs (AMD EPYC, Intel Xeon).", "r²SCAN+rVV10 single point in VASP, after a rough start in RPBE, 9 runs (72 to 88 atoms): 428 to 1,235 s each on 32 vCPUs (AMD EPYC, Intel Xeon).", "r²SCAN+rVV10 relaxation of a molecule in VASP, with the learned potential PET-MAD choosing the steps (16 atoms): 2,331 s on 8 vCPUs (AMD EPYC).", "r²SCAN+rVV10 single point of a molecule in VASP, after a rough start in RPBE (16 atoms): 212 s on 8 vCPUs (Intel Xeon).", "r²SCAN+rVV10 search for saddles and their ends in VASP, with the learned potential PET-MAD choosing the steps (88 atoms): 11,277 s on 32 vCPUs (AMD EPYC).", "rev-vdW-DF2 single point of a molecule in VASP, after a rough start in RPBE (16 atoms): 79 s on 8 vCPUs (AMD EPYC).", "RPBE single point of a molecule in VASP, after a rough start in RPBE (16 atoms): 47 s on 8 vCPUs (AMD EPYC).", "HSE06-D3(BJ) single point of a molecule in VASP, after a rough start in RPBE (16 atoms): 49 s on 8 vCPUs (AMD EPYC).", "rev-vdW-DF2 single point in VASP, after a rough start in RPBE, 5 runs (72 to 88 atoms): 201 to 376 s each on 32 vCPUs (AMD EPYC).", "RPBE single point in VASP, after a rough start in RPBE, 5 runs (72 to 88 atoms): 208 to 305 s each on 32 vCPUs (AMD EPYC, Intel Xeon).", "HSE06-D3(BJ) single point in VASP, after a rough start in RPBE, 5 runs (72 to 88 atoms): 1,958 to 3,221 s each on 32 vCPUs (AMD EPYC, Intel Xeon).", "r²SCAN+rVV10 force constants by finite differences in VASP, 4 runs (72 to 88 atoms): 5,580 to 18,835 s each on 32 vCPUs (AMD EPYC).", "r²SCAN+rVV10 force constants by finite differences in VASP (16 atoms): 1,170 s on 8 vCPUs (AMD EPYC).", "search for the lowest product with the learned potential PET-MAD and D3(BJ) (88 atoms): 271 s on 16 vCPUs (Intel Xeon)."]}